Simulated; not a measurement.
{"material": "amorphous Ge₅₀Sn₁₂Te₃₈", "nominal_atomic_percent": {"Ge": 50.0, "Sn": 12.0, "Te": 38.0}, "how_its_cells_were_made": "A learned potential (a NEP) cooled 6 melts of about 100 atoms (starting temperature 1200 K) at 0.7 K/ps, under 0.3 GPa, and another, PET-MAD, annealed them. VASP, in r²SCAN+rVV10 without spin, then relaxed each glass's atoms and volume at 0 K. The melts were cooled under a load, which was chosen to bring six trial glasses near their measured densities. So fast a quench leaves more disorder than a real glass has, and the composition may really crystallise or unmix.", "cell": "Number 5 of 6. One cell's values scatter about the glass's.", "atoms_in_the_cell": {"Ge": 50, "Sn": 12, "Te": 38}, "structure": {"method": "A learned potential's quench, last relaxed in r²SCAN+rVV10 by our DFT code.", "cubic_cell_side_angstrom": 14.384, "positions_angstrom": {"Ge": [[8.1, 11.4, 11.67], [4.48, 4.83, 12.84], [13.88, 3.18, 4.03], [11.9, 1.97, 6.95], [8.68, 6.15, 6.75], [12.03, 10.55, 0.53], [12.16, 0.16, 8.69], [11.88, 3.08, 11.29], [12.09, 8.14, 6.49], [1.11, 7.05, 7.42], [6.12, 6.24, 6.78], [7.92, 1.31, 13.0], [10.07, 4.75, 5.08], [11.76, 4.9, 9.63], [12.8, 8.77, 2.12], [0.9, 4.66, 7.98], [2.72, 11.14, 5.17], [0.51, 10.67, 4.18], [9.39, 5.55, 9.1], [13.65, 8.44, 8.38], [12.11, 5.76, 5.94], [10.41, 14.22, 1.82], [8.25, 0.89, 10.56], [12.74, 9.52, 4.53], [6.96, 2.34, 9.02], [7.5, 13.05, 9.98], [8.93, 0.41, 3.78], [13.52, 11.07, 12.82], [11.89, 12.36, 2.18], [4.05, 2.4, 12.34], [12.55, 6.35, 1.96], [11.04, 13.75, 12.31], [10.73, 1.03, 10.52], [3.52, 4.78, 4.42], [3.33, 12.5, 3.14], [11.51, 2.55, 4.55], [9.31, 13.89, 14.05], [3.64, 8.75, 4.8], [7.48, 4.42, 10.33], [4.99, 14.31, 3.39], [8.07, 3.78, 12.72], [14.02, 12.78, 3.27], [0.0, 2.55, 11.21], [1.42, 1.63, 4.58], [11.18, 2.09, 2.11], [13.58, 5.57, 4.05], [7.66, 12.01, 14.09], [12.92, 4.17, 7.62], [12.4, 7.23, 10.21], [5.02, 13.35, 10.17]], "Sn": [[8.92, 9.05, 3.58], [6.06, 11.84, 5.91], [1.67, 11.02, 14.25], [9.93, 7.3, 13.13], [1.92, 12.88, 7.16], [11.71, 11.82, 8.19], [5.38, 8.62, 0.16], [13.67, 5.12, 14.12], [2.45, 5.64, 0.25], [7.22, 1.65, 6.24], [3.91, 9.74, 10.66], [5.53, 2.32, 2.08]], "Te": [[10.83, 11.36, 11.12], [4.21, 6.77, 2.2], [2.52, 3.08, 6.65], [6.27, 4.3, 4.9], [1.28, 4.75, 10.56], [9.52, 8.7, 6.64], [13.73, 2.55, 1.45], [2.79, 3.16, 2.19], [7.17, 12.84, 3.05], [6.59, 5.13, 0.02], [6.82, 9.18, 11.27], [5.47, 0.69, 13.86], [1.2, 7.03, 4.81], [4.56, 0.12, 6.0], [9.41, 9.98, 0.35], [1.03, 9.16, 2.03], [2.8, 8.34, 13.17], [0.11, 10.87, 8.93], [4.33, 11.3, 1.01], [1.47, 13.72, 1.71], [3.16, 12.44, 11.77], [4.38, 1.59, 9.81], [8.53, 2.62, 2.12], [0.29, 0.64, 9.43], [13.83, 14.14, 5.5], [6.29, 8.59, 5.29], [9.53, 2.92, 7.61], [8.32, 12.87, 7.49], [5.18, 5.74, 10.45], [3.37, 8.28, 7.53], [1.62, 1.88, 13.21], [12.87, 7.84, 12.72], [10.68, 4.07, 13.42], [4.38, 11.6, 8.34], [9.99, 6.23, 2.66], [9.85, 8.04, 10.24], [13.41, 13.72, 13.31], [10.85, 11.39, 4.43]]}}, "density": {"method": "The volume that VASP's r²SCAN+rVV10 gave after the learned potential's quench.", "known_error": "It was about 4% under the measured density in 32 chalcogenide glasses and films.", "g_per_cm3": 5.53}, "thermal_conductivity": {"method": "Calculated by the harmonic theory of Allen and Feldman, in r²SCAN+rVV10 without spin, by our plane-wave PAW DFT code. That relaxed the cell's atoms again at its volume, to 0.003 eV/Å, and found its force constants by perturbation theory, at 300 eV and Γ. They were interpolated to 4×4×4 wavevectors. The long-ranged forces of the Born charges are left out in this cell, where the filled and empty levels at that k-point, which may be a defect's, lie within 0.5 eV, and the levels there are smeared by 0.05 eV. A mode's diffusivity sums its couplings to the others by the heat flux, and we gave that sum's delta function a Gaussian's standard deviation of 0.35 meV, which is four spacings of the lower half of the modes. The modes have Bose–Einstein statistics, and the structure is frozen at every temperature. Anharmonicity, the long free paths of sound waves, any electrons' heat and a film's interfaces are left out.", "known_error": "It usually reads low, and it failed its check on changes. For about 35 chalcogenide glasses and films at room temperature, it gave a median of about 0.75 of the measured value, and 0.6 to 1.15 for eight in ten. Most bulk selenides read about 0.7, as did Ge₂Sb₂Te₅, the best-measured film, while one laboratory's films and two Te-rich glasses mostly read high. It followed the changes among bulk Ge–Ga–Se glasses, but among like tellurides it did worse than assuming none. Other temperatures are unchecked, and many such glasses soften or crystallise below 600 K.", "at_300_k_w_per_m_k": 0.175, "along_x_y_and_z_at_300_k_w_per_m_k": [0.179, 0.181, 0.166], "by_temperature_w_per_m_k": {"100 K": 0.161, "150 K": 0.169, "200 K": 0.173, "250 K": 0.174, "300 K": 0.175, "400 K": 0.176, "500 K": 0.177, "600 K": 0.177}}, "run_times": ["r²SCAN+rVV10 relaxation, perturbation theory and Allen–Feldman sums in our DFT code (100 atoms): 966 s on 16 vCPUs (AMD EPYC)."]}